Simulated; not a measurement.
{"formula": "CaTi2IrO8", "space_group": "Cmmm", "property": "magnetic ground state among collinear orders", "method": {"name": "r²SCAN", "program": "dft", "known_error": "On insulators without a U in our tests, it told rightly whether a magnet has a net moment or is an antiferromagnet in 124 of 135, missed measured ordered moments by 0.4 μB on average, and gave an order to 9 of 22 that really have none. Its competing phases and elements may have used any of our builds. Put on one zero, their energies agreed within 0.13 meV per atom in nine of ten, but about one magnetic run in fifty ended in another state."}, "notes": ["The moments are spins alone, and a site's is that within a sphere whose radius is about 0.4 of its atom's shortest bond. That holds only a third to three quarters of a 4d or 5d ion's spin.", "A label such as O2 counts that element's sites, in the structure's order.", "The values with spin–orbit coupling rest on a further run, with no atom moved and the spins started along c. All the others leave it out.", "The ground state's two gaps alone don't show whether spin–orbit coupling has inverted the bands.", "The magnetic orders were compared without spin–orbit coupling, which is strong on Ir, and can change which is lowest."], "caution": "Some of these results are doubtful; see the notes after them.", "values": {"magnetic_order": "antiferromagnetic", "kind_of_order_is_decided_in_this_method": true, "net_moment_μB_per_formula_unit": 0.0, "site_moments_μB": {"Ir": [0.89, -0.89], "O2": [0.1, -0.1], "O3": [0.15, -0.15]}, "with_spin_orbit": {"sizes_of_spin_moments_μB": {"Ir": 0.78}}, "without_it_on_the_same_k_points": {"sizes_of_spin_moments_μB": {"Ir": 0.9}}, "list_of_orders": [{"order": "spins opposed in all of the Ir–Ir pairs at 4.69 Å and none at 6.28 Å (0.7 μB on Ir)", "energy_meV_per_magnetic_atom": -78}, {"order": "the ground state's order (spins opposed in all of the Ir–Ir pairs at 4.69 Å and all at 6.28 Å)", "energy_meV_per_magnetic_atom": -76}, {"order": "spins opposed in half of the Ir–Ir pairs at 4.69 Å and all at 6.28 Å (0.5 μB on Ir)", "energy_meV_per_magnetic_atom": -30}, {"order": "spins opposed in half of the Ir–Ir pairs at 4.69 Å and none at 6.28 Å (0.5 μB on Ir)", "energy_meV_per_magnetic_atom": -30}, {"order": "parallel spins (0.4 μB on Ir)", "energy_meV_per_magnetic_atom": 0}]}, "structure": {"cell": {"a": 6.522, "b": 6.732, "c": 6.237}, "sites": [["Ca", "2a", 0, 0, 0], ["Ti", "4l", 0, 0.5, 0.2387], ["Ir", "2d", 0, 0, 0.5], ["O", "4i", 0, 0.3254, 0], ["O", "4j", 0, 0.2896, 0.5], ["O", "8o", 0.2107, 0, 0.2874]], "relaxed_in": "r²SCAN", "starting_structure": "a calculated one from the Alexandria database"}, "ground_state": {"method": "r²SCAN", "program": "dft", "energy_above_hull_meV_per_atom": 105}, "notes_on_the_results": {"notes": ["By their coarse meshes of k-points, the list's energies can be several meV off.", "Spins are opposed in all of the Ir–Ir pairs at 4.69 Å and in all at 6.24 Å.", "This is the lowest state found from 12 collinear starts. The list's distances and energies, per Ir, are from rougher runs with fewer k-points, on the structure relaxed from parallel spins. With the two compared states relaxed and with the full k-points, this state lies 143 meV per Ir below parallel spins. The order that is lowest in the list ends 3.8 meV per Ir above this one. The list leaves out further states, from +1.3 up.", "Without a U, the gap in r²SCAN of a compound with moments on an open d shell can be several times too narrow."]}}